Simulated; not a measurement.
{"formula": "Mg2SbN3", "space_group": "Cmc2_1", "property": "orbital make-up of the electronic states", "method": {"name": "r²SCAN, with Löwdin's projections of the states", "program": "our DFT code", "known_error": "In our tests on 61 crystals, our DFT code and VASP agreed within 0.05 eV on a centre and 1 point on a share nine times in ten, but another choice of orbitals often changes a share by 10 to 60% of itself, and typically moves a centre by 0.1 eV, or by 0.3 for an early metal's d and 0.7 for a metal's p."}, "notes": ["Our DFT code projects the states on free atoms' orbitals, made orthogonal by Löwdin's method, and our own script averages over energy, so counts and shares are approximate.", "A shell's centre is the mean energy of the middle 80% of its filled states, over all its element's atoms, and its marks are the means around their 10% and 90% points. Its count includes its share of the bonds, so a formally empty shell has one too.", "What a shell has below the lowest energy that is counted, as in the 2s bands of N, O and F, is left out, so its count can be short.", "Energies are from the valence-band top, and states are counted down to −12 eV, or −17 for Sb 5s. A shell may have gaps between its marks, so its centre is a mean and needn't be a level. Weight in a distant band can pull a mark far out, and the centre too.", "The shares of the highest filled and the lowest empty state are means over any states that are degenerate with them. Those within 0.3 eV can differ, since a flatter band nearby can outweigh that state.", "These states are calculated without spin–orbit coupling, which would split Sb 5p.", "The remaining notes are on the crystal's structure and ground state.", "The gap in r²SCAN is typically 20 to 30% too narrow, by our tests."], "caution": "Some of these results are doubtful; see the notes after them.", "values": {"filled_shells": {"Sb 5s": {"electrons_per_atom": 1.1, "centre_eV": -10.67, "lower_mark_eV": -16.1, "upper_mark_eV": -5.9}, "Sb 5p": {"electrons_per_atom": 1.4, "centre_eV": -3.74, "lower_mark_eV": -5.6, "upper_mark_eV": -2.0}, "N 2p": {"electrons_per_atom": 4.7, "centre_eV": -1.94, "lower_mark_eV": -4.9, "upper_mark_eV": -0.4}}, "shares_within_0.3_eV_of_the_valence_band_top_percent": {"N 2p": 96, "Sb 5p": 1, "the rest": 4}, "shares_within_0.3_eV_of_the_conduction_band_bottom_percent": {"N 2p": 23, "Sb 5s": 15, "Sb 5p": 1, "the rest": 61}, "shares_of_the_highest_filled_state_percent": {"N 2p": 96, "Sb 5p": 1, "the rest": 3}, "shares_of_the_lowest_empty_state_percent": {"N 2p": 17, "Sb 5s": 14, "Sb 5p": 1, "the rest": 68}}, "structure": {"cell": {"a": 10.256, "b": 5.897, "c": 5.357}, "sites": [["Mg", "8b", 0.1703, 0.1622, 0], ["Sb", "4a", 0, 0.3245, 0.4942], ["N", "4a", 0, 0.347, 0.8752], ["N", "8b", 0.1605, 0.1745, 0.3894]], "relaxed_in": "r²SCAN", "starting_structure": "a calculated one from the Materials Project"}, "ground_state": {"method": "r²SCAN", "program": "our DFT code", "energy_above_hull_meV_per_atom": 0, "magnetic_order": "none"}, "notes_on_the_results": {"notes": ["The rest of the states lies in shells that aren't named, such as most elements' outer s, or in no orbital, as between the atoms. At the conduction-band bottom it is so large that the named shells are a poor description. Most metals' empty p shells aren't projected on, so their neighbours' counts and shares take in part of that weight."]}, "run_times": {"this_property": ["Our DFT code, r²SCAN single point with density of states (12 atoms, 5×5×5 k-mesh, 11×11×11 k-mesh for the density of states): 18 s on 16 vCPUs (Intel Xeon)."]}}